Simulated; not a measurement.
{"formula": "C18H34N4O10U", "space_group": "P-1", "property": "refractive index and optical absorption", "method": {"name": "r²SCAN+rVV10 by independent particles, moved to HSE06's gap, without excitons, local fields, phonons or spin–orbit coupling", "program": "dft", "known_error": "In our tests on three crystals of molecules or rare-gas atoms the refractive index was 6 to 9% too high, partly because their relaxed cells are denser than the measured ones."}, "notes": ["The onsets rest on HSE06's gap, which is too narrow in such crystals, and leave out excitons, which lower a real edge and so take back much of that error, or reverse it. In our two tests, that gap lay 0.3 and 0.4 eV above the measured edge of absorption.", "Coordinates of k are in the reciprocal axes of the conventional cell.", "The remaining notes are on the crystal's structure and ground state.", "In a crystal of molecules, the gap in r²SCAN+rVV10 was typically 35 to 45% narrower than by G₀W₀ in our tests.", "With spin–orbit coupling a gap in r²SCAN+rVV10 is usually too narrow, so it needn't be nearer the real one than the gap without."], "caution": "Some of these results are doubtful; see the notes after them.", "values": {"refractive_index_at_long_wavelengths": 1.63, "electronic_permittivity": 2.66, "refractive_index_at_589_nm": 1.66, "refractive_index_at_589_nm_by_polarisation": {"at 27° from a": 1.6, "at 45° from c": 1.65, "at 43° from b": 1.72}, "birefringence_at_long_wavelengths": 0.089, "birefringence_at_589_nm": 0.113, "abbe_number": 32, "onset_of_direct_absorption_at_1_per_μm_eV": 3.66, "onset_above_band_gap_eV": 0.01, "onset_of_direct_absorption_at_10_per_μm_eV": 3.76, "direct_absorption_at_589_nm_per_μm": 0, "efficiency_of_an_ideal_solar_cell_0.5_μm_thick_by_direct_absorption_percent": 0.7}, "structure": {"cell": {"a": 7.121, "b": 8.916, "c": 10.146, "alpha": 105.45, "beta": 102.95, "gamma": 98.11}, "sites": [["N", "2i", 0.2312, 0.2458, 0.2712], ["N", "2i", 0.2773, 0.3022, 0.7609], ["H", "2i", 0.0262, 0.7142, 0.5017], ["H", "2i", 0.0832, 0.8642, 0.4247], ["H", "2i", 0.1081, 0.6723, 0.2111], ["H", "2i", 0.1111, 0.5202, 0.2902], ["H", "2i", 0.1419, 0.6225, 0.9538], ["H", "2i", 0.1903, 0.4497, 0.9982], ["H", "2i", 0.1827, 0.6548, 0.7272], ["H", "2i", 0.2137, 0.4985, 0.5891], ["H", "2i", 0.2649, 0.7621, 0.4822], ["H", "2i", 0.2851, 0.9445, 0.7389], ["H", "2i", 0.3823, 0.5856, 0.9779], ["H", "2i", 0.3737, 0.8864, 0.2981], ["H", "2i", 0.4228, 0.3273, 0.6056], ["H", "2i", 0.4105, 0.5955, 0.7439], ["H", "2i", 0.3966, 0.0534, 0.5713], ["H", "2i", 0.4717, 0.0781, 0.8836], ["H", "2i", 0.4224, 0.6174, 0.2191], ["U", "1a", 0, 0, 0], ["C", "2i", 0.0481, 0.6239, 0.2847], ["C", "2i", 0.1082, 0.7479, 0.4313], ["C", "2i", 0.1762, 0.4388, 0.7792], ["C", "2i", 0.2255, 0.5289, 0.9378], ["C", "2i", 0.2352, 0.1802, 0.8088], ["C", "2i", 0.2511, 0.5521, 0.704], ["C", "2i", 0.3694, 0.0671, 0.7818], ["C", "2i", 0.4497, 0.2964, 0.7038], ["C", "2i", 0.4724, 0.1235, 0.6812], ["O", "2i", 0.1021, 0.1656, 0.8706], ["O", "2i", 0.135, 0.1127, 0.2679], ["O", "2i", 0.2088, 0.9133, 0.9918], ["O", "2i", 0.2224, 0.2645, 0.1498], ["O", "2i", 0.3238, 0.3484, 0.3812]], "relaxed_in": "r²SCAN+rVV10", "starting_structure": "a measured one from the Crystallography Open Database"}, "ground_state": {"method": "r²SCAN+rVV10", "program": "dft", "energy_above_hull_meV_per_atom": 236, "magnetic_order": "none"}, "notes_on_the_results": {"notes": ["Every transition is moved up by 1.45 eV, which makes the least direct gap 3.65 eV, as in HSE06. That is also its band gap.", "The transition across r²SCAN+rVV10's least direct gap, at the zone-boundary point k = (0.5, −0.5, 0), is weak: its Kane energy 2|p|²/m is 0.05 eV, as a mean over polarisations. That is summed over the 2 transitions within about 0.03 eV of the lowest. No transition at that point up to 3.0 eV higher has a mean Kane energy of 1 eV.", "Some polarisation reaches 1 per μm at 3.65 eV, but from 4.02 to 4.22 eV none does, and only at 5.76 eV do they all. The first polarisation lies at 41° from c and the last at 21° from a, 84° apart. In between, the strongest absorption falls back to 0.00 per μm, at 4.09 eV.", "Up to 11 eV, the mean ε₂, smoothed by 0.1 eV, has 6 peaks, of which the lowest in energy and the most prominent are 0.82 at 3.8 eV, 0.84 at 5.3 eV, 3.1 at 7.1 eV and 1.1 at 9.1 eV.", "Local fields, which are strong in a molecule or a molecular ion, would lower the index most along its bonds, and can halve the birefringence, though they hardly changed a carbonate's. With an empty 5f shell, the real absorption can begin far under HSE06's gap. UO₃'s begins about 1 eV under it (Wei et al., Chem. Sci. 16, 6744, 2025), and uranyl salts absorb from 2.5 eV (Skrodzki et al., Sci. Rep. 8, 11629, 2018), though our HSE06 gives UO₂F₂ a gap of 5.0 eV. If p, d or f levels of uranium form a band edge, spin–orbit coupling mixes them, which can brighten a weak or forbidden transition, though not one that parity forbids, and can shrink the spread between polarisations. r²SCAN+rVV10 misplaces the f levels of uranium, so the transitions from or to them are unreliable.", "Spin–orbit coupling, which is left out, narrows the least direct gap by 0.18 eV, and may move the onsets by as much.", "A weaker band lies below the main absorption, and the onset at 1 per μm may be either's.", "A uranyl group also absorbs light from about 2.5 eV (Skrodzki et al., 2018, Sci. Rep. 8, 11629), by an excitation within the group, which a band gap leaves out.", "The remaining notes are on the crystal's structure and ground state.", "Its volume ends 6% smaller than in the measured structure from which it began. The calculation leaves out thermal and zero-point expansion."]}, "run_times": {"this_property": ["HSE06 single point with band energies (67 atoms, 20 k-points, bands at 7 k-points): 4.3 min on 32 vCPUs (AMD EPYC).", "r²SCAN+rVV10 single point with independent-particle optics (67 atoms, 36 k-points, 263 bands, k·p interpolation between the k-points): 84 s on 16 vCPUs (Intel Xeon).", "r²SCAN+rVV10 single point with independent-particle optics (67 atoms, 36 k-points, 1 k-point for the optics, 97 empty bands): 45 s on 16 vCPUs (Intel Xeon).", "Together these used 2.8 vCPU-hours."]}}